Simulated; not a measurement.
{"molecule": "LaCl3", "what": "How lanthanum trichloride ionises, takes up an electron and breaks into ions, in the gas", "formula": "Cl3La", "about": "Each species is calculated as one molecule in vacuum, in its lowest form found. Molecules are chosen to fill series, and some have never been made.", "series": ["The ions of MCl3, in the gas", "The ions of LaCl2X, in the gas", "The ions of LaX3, in the gas", "The ions of LaH₃₋ₙClₙ, in the gas", "The ions of LaMe₃₋ₙClₙ, in the gas", "The ions of LaEt₃₋ₙClₙ, in the gas", "The ions of La(vinyl)₃₋ₙClₙ, in the gas", "The ions of La(SiH3)₃₋ₙClₙ, in the gas", "The ions of LaF₃₋ₙClₙ, in the gas", "The ions of LaClₙ, in the gas", "The ions of LaCl₃₋ₙBrₙ, in the gas", "The ions of LaCl₃₋ₙIₙ, in the gas", "The ions of LaCl₃₋ₙ(NCO)ₙ, in the gas", "The ions of LaCl₃₋ₙ(NHMe)ₙ, in the gas", "The ions of LaCl₃₋ₙ(NMe2)ₙ, in the gas", "The ions of LaCl₃₋ₙ(OMe)ₙ, in the gas", "The ions of LaCl₃₋ₙ(OEt)ₙ, in the gas", "The ions of LaCl₃₋ₙ(SH)ₙ, in the gas", "The ions of LaCl₃₋ₙ(SMe)ₙ, in the gas", "Ions by the loss of Cl from MCl3, in the gas", "Ions by the loss of Cl from LaCl2X, in the gas", "Ions by the loss of X from LaCl2X, in the gas", "Ions by the loss of X from LaX3, in the gas", "Ions by the loss of Cl from LaClₙ, in the gas"], "method": {"program": "PySCF 2.15.1, with density fitting. Our own code converges most of its orbitals, by direct minimisation, moves the atoms, and does some of its sums in a faster order.", "structures": "Relaxed in ωB97X-D3(BJ) and def2-TZVP (def2-SVP on C and H past 12 atoms), with core potentials beyond Kr, and with diffuse s and p functions for an anion. Differences of its forces gave the harmonic vibrations. Hirshfeld's charges and spins rest on spherical, spin-restricted Hartree–Fock atoms in their ground configurations, with fractional fillings.", "search": "A neutral's shapes, conformers and spins were searched with the learned potential OrbMol-v2, and then with DFT. Each ion was relaxed in its likely spins, first in def2-SVP, from the neutral's structure, from forms that the potential proposed and, with up to 8 atoms, from stretched and bent ones. It's the lowest form that any start reached, even if its bonds changed. Other isomers weren't searched for, and may lie lower.", "energies": "Differences of single points on those structures, with all electrons and scalar relativity (X2C), in x2c-TZVPPall with diffuse s, p and d functions (on H, x2c-TZVPall with a diffuse s). Each electronic state is the lowest found in ωB97X-D3(BJ), and the other methods start from it. Open shells are unrestricted, and so is a singlet where that was found to lower it. The main method is ωB97M-V, whose VV10 term is added after convergence, and B2GP-PLYP is a double hybrid. Each species has the spin that is lowest in ωB97M-V, unless all three other functionals put another lower. PBE0, and r²SCAN more so, tend to spread a hole or an extra electron too widely, which makes such ions too stable. An anion counts only if it holds its electron, in ωB97M-V and at its own structure, since the energy of one that doesn't depends on the basis.", "CCSD(T)": "On BHandHLYP's determinant of the same state, in x2c-QZVPPall with diffuse s to f functions (on H, x2c-TZVPPall with diffuse s and p). The empty orbitals are cut to the natural ones with fillings over about 10⁻⁴, and MP2 adds the rest. The valence is correlated, with the outer core of groups 1 to 12 and the filled d shell of groups 13 and 14. It isn't extrapolated to a complete basis.", "shared_terms": "Every method's value includes the same spin–orbit shift, from two-component X2C with Boettger's screening, in a split-valence basis, with 30% exact and 70% non-collinear Slater exchange, whose spin part is scaled where a transition metal's spin would otherwise change. In tests that scaling itself lowered a state by up to 0.14 eV (2% of an ionisation energy), and which states had it isn't recorded. The shift can also miss much of a degenerate level's lowering, which matters most in small radicals of heavy metals. Adiabatic values and thresholds are for 0 K, with the same unscaled zero-point energies. Vertical ones have none. An affinity is positive where the anion lies below the neutral.", "neutrals_whose_search_was_refined_in_PBE0-D3(BJ)_in_dft": ["LaCl3", "LaCl2"]}, "checks_against_measurements": ["On 24 measured vertical ionisation energies of transition metals' compounds (d⁰ and d¹⁰ halides and oxides, metallocenes and two carbonyls), ωB97M-V is off by a mean of 0.22 eV (2.3%), which passes the limit of 5% that was set beforehand, as do its trends. Its mean signed error is -0.7%, and its largest is 0.64 eV. Its differences between related molecules are 32% off, and 27 of the 30 that are clearly not zero have the right sign. The other methods' mean errors are PBE0-D3(BJ) 3.5% on 24, r²SCAN-D4 4.2% on 24, B2GP-PLYP-D3(BJ) 4.2% on 24, CCSD(T) 1.6% on 16.", "On 23 measured adiabatic ionisation energies of transition metals' compounds (small oxides, carbonyls, Cp compounds and three monofluorides), ωB97M-V is off by a mean of 0.22 eV (2.9%), which passes the limit of 5% that was set beforehand, as do its trends. It had no case like this one, so this counts as unchecked.", "On 36 measured adiabatic electron affinities of transition metals' compounds (mostly oxides and carbonyls, with only two halides), ωB97M-V is off by a mean of 0.20 eV (9.8%), which passes the limit of 12% that was set beforehand, as do its trends. It had no case like this one, so this counts as unchecked.", "On 14 measured vertical detachment energies (two thirds of them of metal halides' closed-shell anions), ωB97M-V is off by a mean of 0.13 eV (2.7%), but that is too few to judge. It gave no value for 1 more. Its mean signed error is -2.0%, and its largest is 0.22 eV. Its differences between related molecules are 17% off, and 5 of the 5 that are clearly not zero have the right sign. The other methods' mean errors are PBE0-D3(BJ) 11.1% on 14, r²SCAN-D4 15.0% on 14, B2GP-PLYP-D3(BJ) 5.4% on 14, CCSD(T) 1.2% on 14.", "On 16 measured thresholds of dissociative ionisation (of halomethanes, three hydrides and three carbonyls), ωB97M-V is off by a mean of 0.25 eV (2.1%), which passes the limit of 3% that was set beforehand, as do its trends. It had no case like this one, so this counts as unchecked.", "Vertical affinities and the other thresholds have no check of their own."], "check_of_the_search": "120 of these molecules, of up to 25 atoms, were drawn at random and calculated again from other starts, with twice the search. Of 63 main-group ones, 59 kept their ionisation energies and adiabatic affinity within 0.05 eV (about 0.5% of an ionisation energy), and in 1 a value changed by over 0.2 eV or only one search found the ion. Of 57 with a transition metal, 54 kept their ionisation energies and adiabatic affinity within 0.05 eV (about 0.5% of an ionisation energy), and in none a value changed by over 0.2 eV or only one search found the ion.", "check_in_a_second_code": "Psi4 1.11 repeated ωB97M-V's single points for 56 small molecules drawn at random, from its own first guess and with no search for the electronic state. Of 99 adiabatic ionisation energies and affinities, 88 agree within 0.02 eV (about 0.2% of an ionisation energy, or 1% of an affinity), and 9 differ by over 0.1 eV. In 8 of those Psi4's total energies are the higher, as they would be if it stopped in a higher state. The median difference is 0.3 meV. ", "ionisation": {"vertical_ionisation_energy": {"eV": {"ωB97M-V": 11.3, "PBE0-D3(BJ)": 10.7, "r²SCAN-D4": 10.38, "B2GP-PLYP-D3(BJ)": 11.04, "CCSD(T)": 11.32}, "agreement": "They agree on its sign, and span 0.94 eV (8% of ωB97M-V's).", "of_which_eV": {"spin–orbit": -0.01}}, "adiabatic_ionisation_energy": {"eV": {"ωB97M-V": 10.12, "PBE0-D3(BJ)": 9.94, "r²SCAN-D4": 9.87, "B2GP-PLYP-D3(BJ)": 10.11, "CCSD(T)": 10.2}, "agreement": "They agree on its sign, and span 0.33 eV (3% of ωB97M-V's).", "of_which_eV": {"zero-point": 0.01, "spin–orbit": -0.01}}, "the_ion's_relaxation_from_the_neutral's_structure_in_ωB97M-V_eV": -1.19, "the_orbital_that_is_emptied_in_ωB97M-V": {"percent_on": {"Cl 3p": 96}, "rms_radius_Å": 2.7, "without_that_electron_it_is_a": "doublet"}}, "attachment": {"vertical_electron_affinity": {"eV": {"ωB97M-V": 1.26, "PBE0-D3(BJ)": 1.41, "r²SCAN-D4": 1.42, "B2GP-PLYP-D3(BJ)": 1.39, "CCSD(T)": 1.41}, "agreement": "They agree on its sign, and span 0.16 eV (13% of ωB97M-V's).", "of_which_eV": {"spin–orbit": 0.0}}, "adiabatic_electron_affinity": {"eV": {"ωB97M-V": 1.35, "PBE0-D3(BJ)": 1.46, "r²SCAN-D4": 1.49, "B2GP-PLYP-D3(BJ)": 1.47, "CCSD(T)": 1.49}, "agreement": "They agree on its sign, and span 0.14 eV (10% of ωB97M-V's).", "of_which_eV": {"zero-point": 0.01, "spin–orbit": -0.01}}, "anion's_vertical_detachment_energy": {"eV": {"ωB97M-V": 1.48, "PBE0-D3(BJ)": 1.62, "r²SCAN-D4": 1.62, "B2GP-PLYP-D3(BJ)": 1.59, "CCSD(T)": 1.62}, "agreement": "They agree on its sign, and span 0.14 eV (9% of ωB97M-V's).", "of_which_eV": {"spin–orbit": 0.0}}, "the_ion's_relaxation_from_the_neutral's_structure_in_ωB97M-V_eV": -0.1, "the_extra_electron's_orbital_in_the_relaxed_anion_in_ωB97M-V": {"percent_on": {"La 5d": 47, "La 6s": 42, "beyond the free atoms' filled and partly filled shells": 10}, "rms_radius_Å": 2.3, "without_that_electron_it_is_a": "singlet"}}, "breaking": {"a_threshold_is": "The least energy that an electron has to bring, for two parts at rest in their lowest forms. An ion can appear later than that, since no barrier or rate of breaking is calculated, and attachment happens only at the molecule's resonances, which aren't calculated either. A negative threshold means that the step gives out energy. To break a bond into neutrals or an ion pair, an electron usually has to excite the molecule first, which can take several eV more than the energy given. Only the breaks that are listed were calculated, and another, such as one within a ligand or the loss of H2 or HX, may need less.", "breaks": [{"parts": [{"species": "LaCl2", "name": "lanthanum dichloride", "spins": {"LaCl2": "doublet", "LaCl2⁺": "singlet", "LaCl2⁻": "singlet"}, "in_ωB97M-V_eV": {"adiabatic ionisation energy": 5.86, "adiabatic electron affinity": 1.28}}, {"species": "Cl", "name": "chlorine atom", "spins": {"Cl": "doublet", "Cl⁺": "triplet", "Cl⁻": "singlet"}, "in_ωB97M-V_eV": {"adiabatic ionisation energy": 12.99, "adiabatic electron affinity": 3.59}}], "thresholds": [{"bond dissociation energy at 0 K": "LaCl3 → LaCl2 + Cl", "eV": {"ωB97M-V": 5.39, "PBE0-D3(BJ)": 5.23, "r²SCAN-D4": 5.26, "B2GP-PLYP-D3(BJ)": 5.23, "CCSD(T)": 5.27}, "agreement": "They agree on its sign, and span 0.16 eV (3% of ωB97M-V's).", "of_which_eV": {"zero-point": -0.03, "spin–orbit": -0.05}}, {"dissociative ionisation": "e⁻ + LaCl3 → LaCl2⁺ + Cl + 2 e⁻", "eV": {"ωB97M-V": 11.25, "PBE0-D3(BJ)": 11.17, "r²SCAN-D4": 11.19, "B2GP-PLYP-D3(BJ)": 11.19, "CCSD(T)": 11.21}, "agreement": "They agree on its sign, and span 0.08 eV (1% of ωB97M-V's).", "of_which_eV": {"zero-point": -0.02, "spin–orbit": -0.05}, "dissociation_energy_of_LaCl3⁺_into_these_in_ωB97M-V_eV": 1.12}, {"dissociative ionisation": "e⁻ + LaCl3 → LaCl2 + Cl⁺ + 2 e⁻", "eV": {"ωB97M-V": 18.38, "PBE0-D3(BJ)": 18.2, "r²SCAN-D4": 18.29, "B2GP-PLYP-D3(BJ)": 18.12, "CCSD(T)": 18.17}, "agreement": "They agree on its sign, and span 0.26 eV (1% of ωB97M-V's).", "of_which_eV": {"zero-point": -0.03, "spin–orbit": -0.02}, "dissociation_energy_of_LaCl3⁺_into_these_in_ωB97M-V_eV": 8.25}, {"dissociative attachment": "e⁻ + LaCl3 → LaCl2⁻ + Cl", "eV": {"ωB97M-V": 4.11, "PBE0-D3(BJ)": 4.11, "r²SCAN-D4": 4.07, "B2GP-PLYP-D3(BJ)": 3.97, "CCSD(T)": 3.81}, "agreement": "They agree on its sign, and span 0.30 eV (7% of ωB97M-V's).", "of_which_eV": {"zero-point": -0.03, "spin–orbit": -0.06}, "dissociation_energy_of_LaCl3⁻_into_these_in_ωB97M-V_eV": 5.46}, {"dissociative attachment": "e⁻ + LaCl3 → LaCl2 + Cl⁻", "eV": {"ωB97M-V": 1.81, "PBE0-D3(BJ)": 1.71, "r²SCAN-D4": 1.69, "B2GP-PLYP-D3(BJ)": 1.72, "CCSD(T)": 1.75}, "agreement": "They agree on its sign, and span 0.12 eV (7% of ωB97M-V's).", "of_which_eV": {"zero-point": -0.03, "spin–orbit": -0.01}, "dissociation_energy_of_LaCl3⁻_into_these_in_ωB97M-V_eV": 3.16}, {"ion pair": "e⁻ + LaCl3 → LaCl2⁺ + Cl⁻ + e⁻", "eV": {"ωB97M-V": 7.66, "PBE0-D3(BJ)": 7.65, "r²SCAN-D4": 7.62, "B2GP-PLYP-D3(BJ)": 7.68, "CCSD(T)": 7.68}, "agreement": "They agree on its sign, and span 0.06 eV (1% of ωB97M-V's).", "of_which_eV": {"zero-point": -0.02, "spin–orbit": -0.01}}]}], "notes": ["In ωB97M-V the lowest dissociative ionisation here is e⁻ + LaCl3 → LaCl2⁺ + Cl + 2 e⁻, at 11.25 eV. It's the lowest in the other methods too.", "In ωB97M-V the lowest dissociative attachment here is e⁻ + LaCl3 → LaCl2 + Cl⁻, at 1.81 eV. It's the lowest in the other methods too."]}, "structures": [{"species": "LaCl3", "spin": "singlet", "in_ωB97X-D3(BJ)": {"parts": [{"part": "La", "count": 1, "Hirshfeld_charge_e": 0.98}, {"part": "Cl", "count": 3, "distances_Å": {"La–Cl": 2.593}, "Hirshfeld_charge_e": -0.33}], "angles_degrees": {"Cl–La–Cl": [119]}, "zero_point_energy_eV": 0.074, "harmonic_wavenumbers_cm⁻¹": "26 73 76 323 346 346", "atoms_Å": "La 0.000 0.000 0.000; Cl 1.450 -1.503 -1.537; Cl 0.258 2.577 -0.148; Cl -1.051 -1.039 2.131"}}, {"species": "LaCl3⁺", "spin": "doublet", "⟨S²⟩_in_ωB97M-V": 0.76, "starts_relaxed": {"by the learned potential": 18, "by DFT": 7}, "in_ωB97X-D3(BJ)": {"parts": [{"part": "La", "count": 1, "Hirshfeld_charge_e": 1.21, "Hirshfeld_spin": 0.0}, {"part": "Cl", "count": 2, "distances_Å": {"La–Cl": 2.663}, "Hirshfeld_charge_e": -0.01, "Hirshfeld_spin": 0.5}, {"part": "Cl", "count": 1, "distances_Å": {"La–Cl": 2.493}, "Hirshfeld_charge_e": -0.2, "Hirshfeld_spin": 0.0}], "angles_degrees": {"Cl–La–Cl": [59, 110]}, "zero_point_energy_eV": 0.08, "harmonic_wavenumbers_cm⁻¹": "50 60 217 235 339 393", "atoms_Å": "La 0.000 0.000 0.000; Cl 1.235 -2.074 -1.124; Cl 1.112 2.135 -0.649; Cl 1.685 -1.520 1.392"}}, {"species": "LaCl3⁻", "spin": "doublet", "⟨S²⟩_in_ωB97M-V": 0.75, "starts_relaxed": {"by the learned potential": 18, "by DFT": 7}, "in_ωB97X-D3(BJ)": {"parts": [{"part": "La", "count": 1, "Hirshfeld_charge_e": 0.26, "Hirshfeld_spin": 0.95}, {"part": "Cl", "count": 3, "distances_Å": {"La–Cl": 2.67}, "Hirshfeld_charge_e": -0.42, "Hirshfeld_spin": 0.02}], "angles_degrees": {"Cl–La–Cl": [116]}, "zero_point_energy_eV": 0.064, "harmonic_wavenumbers_cm⁻¹": "42 63 69 274 290 291", "atoms_Å": "La 0.000 0.000 0.000; Cl 0.804 -1.573 -2.002; Cl -0.404 2.570 -0.610; Cl -1.728 -1.083 1.724"}}], "run_times": ["ωB97X-D3(BJ) relaxations of a neutral species, with its vibrations, and its single points in four functionals and with spin–orbit coupling, and its ions at that structure, its Hartree–Fock orbitals and its dipole in small fields, in PySCF, 3 runs (1 to 4 atoms): 20 to 507 s each on 4 vCPUs (AMD EPYC, Intel Xeon).", "CCSD(T) in a quadruple-zeta basis, in PySCF, 9 runs (3 to 4 atoms): 60 to 1,689 s each on 8 vCPUs (AMD EPYC, Intel Xeon).", "search over the ions' shapes, conformers and spins, with the learned potential OrbMol-v2, 2 runs (3 to 4 atoms): 16 to 17 s each on 4 vCPUs (AMD EPYC).", "ωB97X-D3(BJ) relaxations of a cation, with its vibrations, and its single points in four functionals and with spin–orbit coupling, in PySCF, 3 runs (1 to 4 atoms): 14 to 584 s each on 4 vCPUs (AMD EPYC).", "ωB97X-D3(BJ) relaxations of an anion, with its vibrations, and its single points in four functionals and with spin–orbit coupling, in PySCF, 3 runs (1 to 4 atoms): 13 to 654 s each on 4 vCPUs (AMD EPYC).", "CCSD(T) in a quadruple-zeta basis, in PySCF, 3 runs (1 atoms): 6 to 10 s each on 4 vCPUs (AMD EPYC)."]}